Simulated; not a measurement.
{"formula": "SrPd4In2Ga", "space_group": "R-3m", "property": "relaxed structure and formation energy", "method": {"name": "r²SCAN", "program": "dft", "known_error": "On alloys and other crystals with few anions or none in our tests, it missed measured formation enthalpies by 0.05 eV per atom and volumes by 1.5% on average. Its competing phases and elements may have used any of our builds. Put on one zero, their energies agreed within 0.13 meV per atom in nine of ten, but about one magnetic run in fifty ended in another state."}, "notes": ["A learned potential took the relaxation's first steps, and DFT finished it. No distortion of lower symmetry was looked for, except any that an order of spins or orbitals brings, so the crystal may be unstable against one.", "The hull is built from a list of measured and predicted phases of these elements, in the same method. Most of those were relaxed by a learned potential and then loosely by DFT, which in a few left the potential's cell as it was.", "In our tests the cohesive energies of 22 transition metals missed by 0.4 eV per atom on average, and a compound carries its elements' errors in proportion.", "The states at the Fermi level are averaged over about 0.1 eV.", "A label such as Pd1 counts that element's sites, in the structure's order.", "Our list of phases has no other structure of this formula, so none was compared."], "values": {"formation_energy_eV_per_atom": -0.624, "energy_above_hull_meV_per_atom": 93, "cohesive_energy_eV_per_atom": 3.85, "band_gap_eV": 0.0, "states_at_fermi_level_per_eV_per_atom": 0.43, "unenhanced_sommerfeld_coefficient_mJ_per_K2_per_mol_of_atoms": 1.01, "density_g_per_cm3": 8.44, "volume_Å3_per_atom": 19.98, "magnetic_order": "none", "dimensions_of_bonding": 3, "is_polar": false, "nearest_neighbours_Å": {"Pd–Ga": 2.46, "Pd–In": 2.64, "Sr–Pd": 3.33}, "neighbours": {"Sr": "8 Pd (6 at 3.33 and 2 at 3.73 Å) and 6 In at 3.62 Å", "Pd1": "3 Ga at 2.73 Å, 4 In (1 at 2.82 and 3 at 2.88 Å), 6 Pd (3 at 3.06 and 3 at 3.09 Å) and 1 Sr at 3.73 Å", "Pd2": "1 Ga at 2.46 Å, 3 In at 2.64 Å, 3 Pd at 3.09 Å and 3 Sr at 3.33 Å", "In": "7 Pd (3 at 2.64, 1 at 2.82 and 3 at 2.88 Å), 3 Ga at 3.30 Å and 3 Sr at 3.62 Å", "Ga": "8 Pd (2 at 2.46 and 6 at 2.73 Å) [cube]"}, "lowest_mixture_of_other_formulas": [{"formula": "SrPd3Ga2", "space_group": "P6/mmm", "share_of_atoms": 0.375, "formation_energy_eV_per_atom": -0.812, "structure_is_from": "OQMD"}, {"formula": "SrPd3In2", "space_group": "P6mm", "share_of_atoms": 0.375, "formation_energy_eV_per_atom": -0.719, "structure_is_from": "our own calculations"}, {"formula": "Pd13In9", "space_group": "P-3m1", "share_of_atoms": 0.131, "formation_energy_eV_per_atom": -0.588, "structure_is_by_analogy": true}, {"formula": "Pd2In3", "space_group": "P-3m1", "share_of_atoms": 0.119, "formation_energy_eV_per_atom": -0.556, "structure_is_from": "the Materials Project"}], "energy_above_that_mixture_meV_per_atom": 93}, "structure": {"cell": {"a": 4.513, "c": 27.192}, "sites": [["Sr", "3a", 0, 0, 0], ["Pd", "6c", 0, 0, 0.1372], ["Pd", "6c", 0, 0, 0.4095], ["In", "6c", 0, 0, 0.241], ["Ga", "3b", 0, 0, 0.5]], "relaxed_in": "r²SCAN", "before_relaxation": {"source": "a calculated one from the Alexandria database", "space_group": "R-3m", "cell": {"a": 4.561, "c": 27.168}, "sites": [["Sr", "3a", 0, 0, 0], ["Pd", "6c", 0, 0, 0.1366], ["Pd", "6c", 0, 0, 0.4081], ["In", "6c", 0, 0, 0.2421], ["Ga", "3b", 0, 0, 0.5]]}}, "notes_on_the_results": {"notes": ["The formation energy is relative to fcc Sr (ferromagnetic in r²SCAN, unlike the real metal; the moments lower that metal by about 8 meV per Sr atom), fcc Pd (ferromagnetic in r²SCAN, unlike the real metal; the moments lower that metal by about 10 meV per Pd atom), tetragonal In and α-Ga.", "No lower state came from starting with parallel spins."]}, "run_times": {"relaxation_and_ground_state": ["The learned potential PET-MAD, first guess at the structure, which DFT may not use (8 atoms): 9 s on 4 vCPUs (AMD EPYC).", "r²SCAN single point, 5 runs (8 atoms): from 13 s (50 k-points, spin-polarised) to 28 s (722 k-points) on 4 vCPUs (AMD EPYC), summing to 93 s.", "r²SCAN relaxation (8 atoms, 256 k-points, 5 steps): 16 s on 4 vCPUs (AMD EPYC).", "r²SCAN relaxation (8 atoms, 722 k-points, 5 steps): 9 s on 16 vCPUs (AMD EPYC).", "r²SCAN single point with band energies (8 atoms, 338 k-points, bands at 156 k-points): 13 s on 16 vCPUs (AMD EPYC).", "Together these used 14 vCPU-minutes."]}}